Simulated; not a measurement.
{"formula": "TiO", "space_group": "P1", "property": "band gap and magnetic moments under pressure", "method": {"name": "r²SCAN+U (U = 1.4 eV on Ti), from cells of slightly less and more volume with the shape and atoms relaxed, at 0 K", "program": "dft", "known_error": "In our tests of r²SCAN on nine mostly stiff crystals without moments, the gap's dE/d ln V was on average 1.0 eV from the measured one and its dE/dP 7 meV per GPa, though a soft crystal's error per GPa can be many times that, and those tests say nothing of a magnet's slopes."}, "notes": ["The remaining notes are on the crystal's structure and ground state.", "r²SCAN+U can choose the wrong magnetic order, or give one to a crystal that really has none.", "A U can give moments to a compound with one d electron that really has none, as it does the metal SrVO₃, and VO₂, whose ions really pair."], "caution": "The crystal's structure or ground state is in some doubt; see the notes after the results.", "structure": {"cell": {"a": 5.268, "b": 5.218, "c": 5.952, "alpha": 105.46, "beta": 89.62, "gamma": 100.75}, "sites": [["Ti", "1a", 0, 0, 0], ["Ti", "1a", 0.0043, 0.0068, 0.4846], ["Ti", "1a", 0.2346, 0.4862, 0.3704], ["Ti", "1a", 0.2799, 0.499, 0.8458], ["Ti", "1a", 0.5284, 0.9892, 0.2334], ["Ti", "1a", 0.7524, 0.4692, 0.5949], ["Ti", "1a", 0.7574, 0.4552, 0.1136], ["O", "1a", 0.1092, 0.7327, 0.6772], ["O", "1a", 0.1284, 0.7385, 0.1728], ["O", "1a", 0.3738, 0.2486, 0.0588], ["O", "1a", 0.3863, 0.2311, 0.532], ["O", "1a", 0.6422, 0.7254, 0.4094], ["O", "1a", 0.6471, 0.7285, 0.9294], ["O", "1a", 0.9021, 0.2484, 0.8015]], "relaxed_in": "r²SCAN+U (U = 1.4 eV on Ti)", "starting_structure": "a calculated one from the Open Quantum Materials Database"}, "values": {"gap_slope_with_pressure_meV_per_GPa": -10.8, "gap_slope_with_log_volume_eV": 1.6, "least_direct_gap_slope_with_log_volume_eV": 2.17, "log_moment_slope_with_log_volume": 1.67, "hydrostatic_bulk_modulus_GPa": 147}, "ground_state": {"method": "r²SCAN+U", "program": "dft", "energy_above_hull_meV_per_atom": 49, "band_gap_eV": 0.33, "magnetic_order": "ferrimagnetic"}, "notes_on_the_results": {"notes": ["With 1% less and more volume (steps of 0.01 in ln V), and the shape and atoms relaxed, in the same magnetic order, the pressure changes by +1.50 and −1.44 GPa, which is a bulk modulus of 147 GPa. Each 1% of volume changes a by 0.32%, b by 0.30% and c by 0.38%, and the angles too.", "The r²SCAN+U gap changes by −17 meV when squeezed and by +15 meV when stretched, so dE/d ln V is 1.60 eV and dE/dP is −10.8 meV per GPa.", "The least direct gap changes by −23 meV when squeezed and by +21 meV when stretched, so its dE/d ln V is 2.17 eV and its dE/dP is −14.7 meV per GPa.", "The integral of the spin density's size, which is 0.62 μB per atom, changes by −1.70% when squeezed and by +1.63% when stretched, so d ln m/d ln V is 1.67. The net moment doesn't change.", "The remaining notes are on the crystal's structure and ground state.", "Another structure of this formula, one from the Materials Project in space group P-62m, lies 36 meV per atom below the crystal.", "The lowest calculated mixture of competing phases rests on the fitted energy of Ti, with which that metal's compounds are usually off by 0.1 eV for each of its atoms, and seldom by over 0.3. Alloys and other metal-rich compounds of Ti are left out in r²SCAN+U, and one of them might lower the mixture."]}, "run_times": {"this_property": ["r²SCAN+U relaxation in a fixed cell, 9 runs (14 atoms, 280 k-points, spin-polarised): from 96 s (1 step) to 6.0 min (5 steps) on 16 vCPUs, summing to 27 min.", "r²SCAN+U single point with band energies, 3 runs (14 atoms, 280 k-points, spin-polarised): from 54 s to 1.9 min (both of those: bands at 108 k-points) on 16 vCPUs, summing to 4.3 min.", "Together these used 8.2 vCPU-hours."]}}